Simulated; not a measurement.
{"formula": "CsLaSiS4", "space_group": "P2_1/m", "property": "electric field gradients and quadrupole couplings", "method": {"name": "r²SCAN+rVV10", "program": "dft", "known_error": "In our tests on 74 crystals, 83 quadrupole couplings of various elements lay typically 10% from the measured ones, and within 25% four times in five, though small ones can be far off."}, "notes": ["The gradients are for atoms at rest. Vzz is the tensor's principal value of largest size. A coupling is the size of eQVzz/h, for the isotope's tabulated quadrupole moment Q (Stone, IAEA, INDC(NDS)-0833, 2021). A site's number counts its element's sites in the structure's order.", "The remaining notes are on the crystal's structure and ground state.", "The gap in r²SCAN+rVV10 is typically 20 to 30% too narrow, by our tests."], "caution": "Some of these results are doubtful; see the notes after them.", "structure": {"cell": {"a": 6.483, "b": 6.702, "c": 9.454, "beta": 109.4}, "sites": [["Cs", "2e", 0.2159, 0.25, 0.4323], ["La", "2e", 0.2681, 0.25, 0.9552], ["Si", "2e", 0.6979, 0.25, 0.8219], ["S", "2e", 0.8885, 0.25, 0.0542], ["S", "2e", 0.8917, 0.25, 0.6831], ["S", "4f", 0.4854, -0.0006, 0.7856]], "relaxed_in": "r²SCAN+rVV10", "starting_structure": "a calculated one from the Alexandria database"}, "values": {"sites": {"Cs": {"Vzz_1e21_V_per_m2": 6.37, "asymmetry": 0.32, "isotope": "133Cs", "quadrupole_coupling_size_MHz": 0.528, "highest_NQR_line_MHz": 0.112}, "La": {"Vzz_1e21_V_per_m2": -8.98, "asymmetry": 0.96, "Vzz_axis": "at 40° to its shortest bond (to S)", "isotope": "139La", "quadrupole_coupling_size_MHz": 44.7, "highest_NQR_line_MHz": 8.63}, "Si": {"Vzz_1e21_V_per_m2": -1.18, "asymmetry": 0.26}, "S1": {"Vzz_1e21_V_per_m2": 8.11, "asymmetry": 0.14, "isotope": "33S", "quadrupole_coupling_size_MHz": 13.6, "highest_NQR_line_MHz": 6.83}, "S2": {"Vzz_1e21_V_per_m2": 10.3, "asymmetry": 0.27, "isotope": "33S", "quadrupole_coupling_size_MHz": 17.3, "highest_NQR_line_MHz": 8.73}, "S3": {"Vzz_1e21_V_per_m2": 8.41, "asymmetry": 0.08, "isotope": "33S", "quadrupole_coupling_size_MHz": 14.1, "highest_NQR_line_MHz": 7.06}}}, "ground_state": {"method": "r²SCAN+rVV10", "program": "dft", "energy_above_hull_meV_per_atom": 0, "magnetic_order": "none"}, "notes_on_the_results": {"notes": ["Where the asymmetry is near 1, Vzz's sign and axis say little."]}, "run_times": {"this_property": ["r²SCAN+rVV10 single point with electric field gradients (14 atoms, 96 k-points): 7 s on 16 vCPUs (AMD EPYC)."]}}